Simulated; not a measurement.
{"formula": "C12H11FeNO5S", "space_group": "P-1", "property": "orbital make-up of the electronic states", "method": {"name": "r²SCAN+rVV10, with Löwdin's projections of the states", "program": "our DFT code", "known_error": "In our tests on 61 crystals, our DFT code and VASP agreed within 0.05 eV on a centre and 1 point on a share nine times in ten, but another choice of orbitals often changes a share by 10 to 60% of itself, and typically moves a centre by 0.1 eV, or by 0.3 for an early metal's d and 0.7 for a metal's p."}, "notes": ["Our DFT code projects the states on free atoms' orbitals, made orthogonal by Löwdin's method, and our own script averages over energy, so counts and shares are approximate.", "A shell's centre is the mean energy of the middle 80% of its filled states, over all its element's atoms, and its marks are the means around their 10% and 90% points. Its count includes its share of the bonds, so a formally empty shell has one too.", "Energies are from the valence-band top, and states are counted down to −12 eV. A shell may have gaps between its marks, so its centre is a mean and needn't be a level. Weight in a distant band can pull a mark far out, and the centre too.", "The shares of the highest filled and the lowest empty state are means over any states that are degenerate with them. Those within 0.3 eV can differ, since a flatter band nearby can outweigh that state.", "The rest of the states lies in shells that aren't named, such as most elements' outer s, or in no orbital, as between the atoms. Most metals' empty p shells aren't projected on, so their neighbours' counts and shares take in part of that weight.", "The remaining notes are on the crystal's structure and ground state.", "In a crystal of molecules, the gap in r²SCAN+rVV10 was typically 35 to 45% narrower than by G₀W₀ in our tests."], "caution": "Some of these results are doubtful; see the notes after them.", "structure": {"cell": {"a": 7.618, "b": 8.025, "c": 10.784, "alpha": 99.23, "beta": 104.4, "gamma": 93.67}, "sites": [["N", "2i", 0.0671, 0.2401, 0.3553], ["H", "2i", 0.0773, 0.6277, 0.9273], ["H", "2i", 0.1284, 0.6691, 0.3506], ["H", "2i", 0.1788, 0.227, 0.6737], ["H", "2i", 0.2509, 0.5749, 0.8021], ["H", "2i", 0.3054, 0.6264, 0.5687], ["H", "2i", 0.3118, 0.7971, 0.8318], ["H", "2i", 0.3751, 0.0539, 0.5188], ["H", "2i", 0.3657, 0.7734, 0.0694], ["H", "2i", 0.4581, 0.2634, 0.5236], ["H", "2i", 0.4514, 0.3523, 0.905], ["H", "2i", 0.484, 0.7556, 0.2302], ["Fe", "2i", 0.1668, 0.178, 0.206], ["C", "2i", 0.0784, 0.9647, 0.1798], ["C", "2i", 0.0729, 0.6964, 0.4339], ["C", "2i", 0.0988, 0.2476, 0.5803], ["C", "2i", 0.0989, 0.7074, 0.6603], ["C", "2i", 0.1674, 0.219, 0.4721], ["C", "2i", 0.1724, 0.672, 0.5548], ["C", "2i", 0.1965, 0.6973, 0.7973], ["C", "2i", 0.2645, 0.1306, 0.0754], ["C", "2i", 0.3047, 0.5322, 0.1188], ["C", "2i", 0.3486, 0.1626, 0.4695], ["C", "2i", 0.3683, 0.1199, 0.3295], ["C", "2i", 0.4323, 0.6878, 0.1304], ["O", "2i", 0.0409, 0.8208, 0.1672], ["O", "2i", 0.0749, 0.7219, 0.879], ["O", "2i", 0.1888, 0.4728, 0.0167], ["O", "2i", 0.3315, 0.0932, -0.0078], ["O", "2i", 0.5049, 0.0613, 0.312], ["S", "2i", 0.341, 0.4417, 0.2587]], "relaxed_in": "r²SCAN+rVV10", "starting_structure": "a measured one from the Crystallography Open Database"}, "values": {"filled_shells": {"N 2p": {"electrons_per_atom": 3.6, "centre_eV": -5.7, "lower_mark_eV": -11.1, "upper_mark_eV": -2.9}, "H 1s": {"electrons_per_atom": 0.6, "centre_eV": -5.92, "lower_mark_eV": -9.4, "upper_mark_eV": -3.2}, "Fe 3d": {"electrons_per_atom": 6.8, "centre_eV": -1.54, "lower_mark_eV": -5.9, "upper_mark_eV": -0.3}, "C 2p": {"electrons_per_atom": 2.6, "centre_eV": -5.66, "lower_mark_eV": -9.1, "upper_mark_eV": -2.1}, "O 2p": {"electrons_per_atom": 4.5, "centre_eV": -5.22, "lower_mark_eV": -8.5, "upper_mark_eV": -1.1}, "S 3p": {"electrons_per_atom": 4.4, "centre_eV": -2.07, "lower_mark_eV": -6.3, "upper_mark_eV": -0.5}}, "shares_within_0.3_eV_of_the_valence_band_top_percent": {"Fe 3d": 35, "O 2p": 35, "C 2p": 14, "S 3p": 10, "H 1s": 1, "the rest": 5}, "shares_within_0.3_eV_of_the_conduction_band_bottom_percent": {"C 2p": 49, "Fe 3d": 19, "N 2p": 10, "O 2p": 9, "S 3p": 3, "H 1s": 2, "the rest": 9}, "shares_of_the_highest_filled_state_percent": {"O 2p": 40, "Fe 3d": 31, "C 2p": 16, "S 3p": 8, "the rest": 5}, "shares_of_the_lowest_empty_state_percent": {"C 2p": 56, "N 2p": 14, "Fe 3d": 9, "O 2p": 5, "S 3p": 5, "H 1s": 4, "the rest": 8}}, "ground_state": {"method": "r²SCAN+rVV10", "program": "our DFT code", "energy_above_hull_meV_per_atom": 250, "magnetic_order": "none"}, "notes_on_the_results": {"notes": ["What a shell has below the lowest energy that is counted, as in the 2s bands of N, O and F, is left out, so its count can be short. That limit may run through a band here, so the marks and centres of N 2p may depend on it.", "The remaining notes are on the crystal's structure and ground state.", "Its volume ends 5% smaller than in the measured structure from which it began. The calculation leaves out thermal and zero-point expansion."]}, "run_times": {"this_property": ["Our DFT code, r²SCAN+rVV10 single point with density of states (62 atoms, 48 k-points, 336-point k-mesh for the density of states): 3.6 min on 16 vCPUs (AMD EPYC)."]}}